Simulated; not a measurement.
{"formula": "BiSeI", "space_group": "Pnma", "property": "lattice thermal conductivity", "of": {"temperature_K": 600}, "method": {"name": "the phonons' Boltzmann equation with three-phonon, four-phonon and isotope scattering, and wave-like tunnelling between branches, on forces from r²SCAN+rVV10", "program": "The DFT code, phono3py 4.13 and FourPhonon 1.3, with our own scripts for the force constants", "known_error": "In our test of r²SCAN+rVV10 near 300 K on 14 crystals of layers or chains, and none of molecules, it was typically a factor of 1.4 from the measured value, and mostly too high."}, "notes": ["The conductivity is a mean over directions, for the perfect lattice as it is at 0 K, whether or not that survives to this temperature.", "The force constants were fitted to the forces in 118 randomly displaced supercells, with Born charges found by perturbation theory with r²SCAN.", "The strongest bonds set the cubic forces' share, which says little of a loosely held atom.", "The carriers' medians are weighted by the heat that each mode carries, and that of the free path needn't be the product of the other two. These medians follow whichever modes still carry the heat, so more scattering can raise them.", "Branches are counted from the lowest at each wavevector.", "The phonons' mesh has 735 wavevectors, and a listed mode's share of the heat is that of all its equivalent wavevectors together. The modes nearest Γ also stand for the longer waves that the mesh misses, so their shares, and those of the lowest frequencies, depend on the mesh. The four-phonon rates are sampled at random, so the lifetime and share of a mode that is scattered mostly that way can be far off.", "Tunnelling between branches is in the conductivity, and is left out of the shares of the heat and of the medians.", "Wavevectors q are in the reciprocal axes of the conventional cell.", "The vibrations are calculated without spin–orbit coupling, which can shift them with such heavy atoms.", "The remaining notes are on the crystal's structure and ground state.", "Without spin–orbit coupling, the gap in r²SCAN+rVV10 of a compound of Pb, Bi or Po can be far wider than the real one, as it is in PbTe and Bi₂Te₃.", "With spin–orbit coupling a gap in r²SCAN+rVV10 is usually too narrow, so it needn't be nearer the real one than the gap without."], "caution": "Some of these results are doubtful; see the notes after them.", "values": {"conductivity_W_per_m_K": 0.5, "conductivity_by_axis_W_per_m_K": {"a": null, "b": 1.0, "c": null}, "isotopically_pure_conductivity_W_per_m_K": 0.5, "conductivity_in_100_nm_grains_W_per_m_K": 0.45, "frequency_below_which_heat_is_carried_in_100_nm_grains_cm-1": {"50%": 30, "90%": 84}, "percent_of_heat_by_the_lowest_three_branches_in_100_nm_grains": 53, "lattice_thermal_diffusivity_mm2_per_s": 0.4, "isochoric_heat_capacity_MJ_per_m3_K": 1.25, "heat_carriers": {"median_free_path_nm": 5.3, "median_speed_km_per_s": 1.1, "median_lifetime_ps": 4.3, "percent_of_heat_capacity_that_carries_half_the_heat": 2.9}, "frequency_below_which_heat_is_carried_cm-1": {"50%": 29, "90%": 81}, "percent_of_heat_by_frequency_cm-1": {"0 to 20": 36, "20 to 40": 34, "40 to 60": 11, "60 to 80": 9, "80 to 100": 4, "100 to 120": 1, "120 to 140": 1, "over 140": 5}, "percent_of_heat_by_branch": {"1": 18, "2": 19, "3": 20, "4": 7, "5": 5, "6": 3, "7 to 36": 27}, "modes_that_carry_the_most_heat": [{"branch": 3, "at": "q = (0, 1/15, 0)", "equivalent_wavevectors": 2, "frequency_cm-1": 14, "speed_km_per_s": 2.7, "lifetime_ps": 32, "percent_of_heat": 3.2}, {"branch": 3, "at": "q = (0, 1/15, 1/7)", "equivalent_wavevectors": 4, "frequency_cm-1": 18, "speed_km_per_s": 2.5, "lifetime_ps": 14, "percent_of_heat": 1.9}, {"branch": 3, "at": "q = (0, 0, 1/7)", "equivalent_wavevectors": 2, "frequency_cm-1": 9, "speed_km_per_s": 1.9, "lifetime_ps": 47, "percent_of_heat": 1.8}, {"branch": 2, "at": "q = (0, 1/15, 1/7)", "equivalent_wavevectors": 4, "frequency_cm-1": 9, "speed_km_per_s": 1.3, "lifetime_ps": 50, "percent_of_heat": 1.8}, {"branch": 3, "at": "q = (1/7, 1/15, 1/7)", "equivalent_wavevectors": 8, "frequency_cm-1": 19, "speed_km_per_s": 2.1, "lifetime_ps": 8.9, "percent_of_heat": 1.6}, {"branch": 2, "at": "q = (1/7, 1/15, 1/7)", "equivalent_wavevectors": 8, "frequency_cm-1": 12, "speed_km_per_s": 1.4, "lifetime_ps": 19, "percent_of_heat": 1.5}, {"branch": 3, "at": "q = (1/7, 1/15, 0)", "equivalent_wavevectors": 4, "frequency_cm-1": 16, "speed_km_per_s": 2.2, "lifetime_ps": 11, "percent_of_heat": 1.3}, {"branch": 1, "at": "q = (1/7, 1/15, 1/7)", "equivalent_wavevectors": 8, "frequency_cm-1": 10, "speed_km_per_s": 1.2, "lifetime_ps": 19, "percent_of_heat": 1.1}], "heat_capacity_weighted_anharmonic_linewidth_percent_of_frequency": 5.8, "that_linewidth_without_four_phonon_scattering_percent": 3.7, "cubic_forces_at_classical_thermal_displacements_percent_of_harmonic": 26, "four_phonon_percent_of_heat_carrying_phonons_scattering": 22, "tunnelling_percent_of_conductivity": 17}, "structure": {"cell": {"a": 8.795, "b": 4.226, "c": 10.663}, "sites": [["Bi", "4c", 0.1256, 0.25, 0.1285], ["Se", "4c", 0.3313, 0.25, 0.4511], ["I", "4c", 0.0152, 0.25, 0.6735]], "relaxed_in": "r²SCAN+rVV10", "starting_structure": "a measured one from the Crystallography Open Database"}, "ground_state": {"method": "r²SCAN+rVV10", "program": "dft", "energy_above_hull_meV_per_atom": 0, "magnetic_order": "none"}, "notes_on_the_results": {"notes": ["The lowest value by direction isn't settled, since much of it is tunnelling between modes, which this method overestimates across weakly bound layers or chains. So only the highest counts as a value. The middle principal value, 0.27, may be too high, since 28% of it is tunnelling between modes, which this method overestimates across weakly bound chains or molecules.", "The conductivity would be 28% higher without four-phonon scattering, and 3% lower in the relaxation-time approximation.", "Our own correction for the longest sound waves, which phono3py's mesh samples poorly, gives 7% of the conductivity.", "The grains' walls are taken to scatter every phonon. The conductivity in grains includes 0.09 W/(m K) of tunnelling, which was calculated again with the walls' scattering added to the modes' widths.", "Tunnelling isn't calculated again for the mean values without four-phonon scattering and with one isotope of each element, but is held at 0.09 W/(m K).", "By the fitted force constants, the lowest optical mode at Γ is 23 cm⁻¹, moving the atoms mostly along b, with 70% of its kinetic energy on Bi, 16% on Se and 14% on I; and the lowest mode of the waves that double the cell, at q = (1/2, 0, 0), is 16 cm⁻¹, moving the atoms mostly along b, with 62% of its kinetic energy on Bi, 21% on I and 17% on Se. Under 40 cm⁻¹ the fit can be off by tens of cm⁻¹, and can hide a weak instability. A mode can be low because its atoms are heavy, so these shares needn't show which atom is held most loosely.", "At 600 K its phonons are strongly damped. Heat then also shifts their frequencies, which is left out, and can change the value by a third or more.", "A separate calculation of its harmonic spectrum, by frozen waves, found no imaginary mode at its own wavevectors."]}, "run_times": {"this_property": ["Drawing of randomly displaced supercells: 1 s on 4 vCPUs (AMD EPYC).", "r²SCAN+rVV10 single point, 122 runs: from 11 s (48 atoms, 4 k-points) to 88 s (60 atoms, 18 k-points) on 16 vCPUs (AMD EPYC), summing to 48 min.", "r²SCAN DFPT permittivity and Born charges with their ground state (12 atoms, 40 k-points, further k-points of its own for the field's response): 65 s on 16 vCPUs (AMD EPYC).", "phono3py and FourPhonon, phonon Boltzmann transport with three-phonon scattering and randomly sampled four-phonon processes, after a fit of force constants to given forces (12 atoms, 735 three-phonon q-points): 4.6 min on 16 vCPUs (AMD EPYC).", "Together these used 14 vCPU-hours."]}}